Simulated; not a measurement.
{"formula": "NdCuS2", "space_group": "P2_1/c", "property": "point defect", "of": {"defect": "interstitial Cu"}, "method": {"name": "r²SCAN supercell at one k-point, searched from several starting structures in PBEsol, corrected for its size, and set against HSE06's band edges", "program": "VASP 6.6.1, with our DFT code for the band edges and the permittivity, and pydefect 0.10.1 for the correction"}, "notes": ["Charges from +3 to −1 were calculated, in a supercell of 48 atoms whose images lie 9.7 Å apart. There, at one mean-value k-point, away from Γ, VASP relaxed twelve defect structures with PBEsol, and then, with r²SCAN, the best at each charge that the defect held. A relaxation stops, often at its first step in the second functional, once it is predicted to gain under 4 meV more in the first or 8 meV in the second, and that gain is counted. One that runs out of steps may have up to 50 meV left. The size correction (after Kumagai and Oba) uses a static permittivity of 16.0 to 19.3 by axis.", "Aligned by the mean electrostatic potential, HSE06's valence-band top lies 0.58 eV below r²SCAN's, and its conduction-band bottom 0.10 eV above r²SCAN's, whose gap is 1.39 eV with the supercell's settings. The 4f electrons of Nd are held in the core, so any band edge, level or trapping that they would bring is left out. Unless it is said below, a deep level stays put while those edges move, so its depth changes by that edge's shift.", "Where Cu has a partly filled d or f shell, its levels are less sure, since r²SCAN misplaces such a shell.", "The remaining notes are on the crystal's structure and ground state.", "Nd is calculated as trivalent, with its 4f electrons held in the core, so their moment and levels are left out. Its PAW file is pslibrary's, regenerated with an added f projector that was set by agreement with VASP.", "r²SCAN puts Cu's and Ag's filled d levels too high, so such a compound's gap is typically 0.6 to 1.1 eV too narrow, and can close."], "caution": "Some of these results are doubtful; see the notes after them.", "values": {"host_band_gap_eV": 2.07, "stable_charges": [1, -1], "further_charges_may_be_stable": true, "transition_levels": [{"charges": "+1/-1", "above_valence_band_eV": 2.01, "below_conduction_band_eV": 0.06}], "formation_energy_with_fermi_level_at_valence_band_top_eV": {"+1": -0.2, "-1": 3.82}, "formation_energy_with_fermi_level_in_mid_gap_eV": 0.84, "growth_for_these_energies": {"favours_the_defect": "most", "chemical_potentials_from_elements_at_0_K_eV": {"Cu": 0.0}, "in_equilibrium_with": ["elemental Cu"]}, "opposite_growth": {"chemical_potentials_from_elements_at_0_K_eV": {"Cu": -0.35}, "in_equilibrium_with": ["solid CuS from the Materials Project", "solid Nd₁₀S₁₉ from the Materials Project"], "adds_to_formation_energy_eV": 0.35}}, "structure": {"cell": {"a": 6.522, "b": 7.19, "c": 6.863, "beta": 97.74}, "sites": [["Nd", "4e", 0.191, 0.0514, 0.3013], ["Cu", "4e", 0.4232, 0.6594, 0.4465], ["S", "4e", 0.0861, 0.7256, 0.4983], ["S", "4e", 0.4128, 0.1154, 0.7239]], "relaxed_in": "r²SCAN", "starting_structure": "a measured one from the Crystallography Open Database"}, "ground_state": {"method": "r²SCAN", "program": "our DFT code", "energy_above_hull_meV_per_atom": 0, "magnetic_order_without_4f_moments": "none"}, "notes_on_the_results": {"notes": ["The level (+1/−1) takes more than one electron at once, but there the charge 0 lies 0.04 eV higher by a hydrogen-like estimate, so near that a negative U isn't shown.", "At a charge of +1, it has 3 S at 2.20 to 2.24 Å and 1 Cu at 2.46 Å, and one Cu atom has moved 1.3 Å away from it. At a charge of −1, it has 3 S at 2.24 to 2.43 Å and 2 Cu at 2.35 to 2.46 Å.", "With the Fermi level less than 0.20 eV above the valence-band top its energy is below zero, so it would form until it had pushed the Fermi level back.", "The level (+1/−1) lies so near the conduction-band bottom that the charge −1 may not be stable. Only its likeliest places were calculated, so a lower one may have been missed. Only the nearest neighbours are listed, so longer bonds may be left out.", "The remaining notes are on the crystal's structure and ground state.", "Learned potentials relaxed some other structures of this formula and put them higher, and DFT didn't calculate them, so one may still be lower."], "on_the_method": {"known_error": "This sort of defect wasn't checked systematically, but donors' levels deeper than 0.1 eV were 0.4 eV from measured ones on average, and anion vacancies' 0.6 eV; formation energies were 0.5 eV off for Schottky and Frenkel pairs, nearly all in halides, and a like calculation of neutral oxygen vacancies was 0.8 eV off."}}, "run_times": {"this_property": ["Our DFT code, r²SCAN single point (16 atoms, 36 k-points): 8 s on 4 vCPUs (AMD EPYC 9R45).", "Our DFT code, HSE06 single point with band energies (16 atoms, 54 k-points, bands at 1 k-point): 3.1 min on 16 vCPUs (AMD EPYC).", "Our DFT code, r²SCAN single point with band energies (16 atoms, 60 k-points, bands at 4 k-points): 22 s on 4 vCPUs (AMD EPYC).", "Our DFT code, r²SCAN DFPT Γ-point phonons, permittivity and Born charges with their ground state (16 atoms, 90 k-points, 384-point k-mesh for the field's response in a reduced basis): 13 min on 16 vCPUs (AMD EPYC).", "pydefect, finite-size charge corrections, 11 runs: 2 to 4 s each on 4 vCPUs (AMD EPYC), summing to 32 s.", "Its runs, timed or not, include those on the perfect crystal, and any on an element, but not those behind its hull of competing phases."]}}